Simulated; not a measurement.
{"formula": "Ti6Ni5Ir", "space_group": "C2/m", "property": "relaxed structure and formation energy", "method": {"name": "r²SCAN", "program": "dft", "known_error": "On magnetic metals in our tests, it missed measured formation enthalpies by 0.08 eV per atom and volumes by 2% on average. Its competing phases and elements may have used any of our builds. Put on one zero, their energies agreed within 0.13 meV per atom in nine of ten, but about one magnetic run in fifty ended in another state."}, "notes": ["A learned potential took the relaxation's first steps, and DFT finished it. No distortion of lower symmetry was looked for, except any that an order of spins or orbitals brings, so the crystal may be unstable against one.", "The values with spin–orbit coupling rest on a further run, with no atom moved and the spins started along c. All the others leave it out.", "The hull is built from a list of measured and predicted phases of these elements, in the same method. Most of those were relaxed by a learned potential and then loosely by DFT, which in a few left the potential's cell as it was.", "In our tests the cohesive energies of 22 transition metals missed by 0.4 eV per atom on average, and a compound carries its elements' errors in proportion.", "The states at the Fermi level are averaged over about 0.1 eV.", "A label such as Ti1 counts that element's sites, in the structure's order.", "The formation energy is relative to ω-Ti (lower in r²SCAN than its usual form), ferromagnetic fcc Ni and fcc Ir.", "Our list of phases has no other structure of this formula, so none was compared.", "r²SCAN can give a metal moments that are too large, or that the real one lacks, and can choose the wrong order."], "caution": "Some of these results are doubtful; see the notes after them.", "values": {"formation_energy_eV_per_atom": -0.472, "energy_above_hull_meV_per_atom": 34, "cohesive_energy_eV_per_atom": 5.35, "band_gap_eV": 0.0, "states_at_fermi_level_per_eV_per_atom": 0.67, "unenhanced_sommerfeld_coefficient_mJ_per_K2_per_mol_of_atoms": 1.58, "density_g_per_cm3": 7.84, "volume_Å3_per_atom": 13.65, "magnetic_order": "antiferromagnetic", "kind_of_order_is_decided_in_this_method": false, "net_moment_μB_per_formula_unit": 0.0, "formation_energy_with_spin_orbit_eV_per_atom": -0.472, "band_gap_with_spin_orbit_eV": 0.0, "states_at_fermi_level_with_spin_orbit_per_eV_per_atom": 0.67, "dimensions_of_bonding": 3, "is_polar": false, "nearest_neighbours_Å": {"Ti–Ni": 2.48, "Ti–Ir": 2.65}, "neighbours": {"Ti1": "6 Ni (2 at 2.48, 2 at 2.51 and 2 at 2.61 Å), 2 Ir at 2.65 Å and 6 Ti at 2.92 to 3.10 Å", "Ti2": "7 Ni at 2.50 to 2.78 Å, 6 Ti (1 at 2.62 and 5 at 2.97 to 3.18 Å) and 1 Ir at 2.67 Å", "Ni1": "8 Ti (4 at 2.61 and 4 at 2.66 Å), 4 Ni (2 at 2.82 and 2 at 3.07 Å) and 2 Ir at 2.99 Å", "Ni2": "8 Ti at 2.48 to 2.78 Å and 5 Ni at 2.79 to 3.07 Å", "Ni3": "8 Ti at 2.51 to 2.74 Å, 3 Ni (1 at 2.79 and 2 at 2.99 Å) and 2 Ir at 2.86 and 3.03 Å", "Ir": "8 Ti (4 at 2.65 and 4 at 2.67 Å) and 6 Ni (2 at 2.86, 2 at 2.99 and 2 at 3.03 Å)"}, "lowest_mixture_of_other_formulas": [{"formula": "TiNi", "space_group": "Cmcm", "share_of_atoms": 0.583, "formation_energy_eV_per_atom": -0.4, "structure_is_from": "the Materials Project"}, {"formula": "Ti2Ir", "space_group": "I4/mmm", "share_of_atoms": 0.25, "formation_energy_eV_per_atom": -0.781, "structure_is_by_analogy": true}, {"formula": "TiNi3", "space_group": "P6_3/mmc", "share_of_atoms": 0.167, "formation_energy_eV_per_atom": -0.465, "structure_is_from": "the Materials Project"}], "energy_above_that_mixture_meV_per_atom": 34}, "structure": {"cell": {"a": 13.639, "b": 5.972, "c": 4.33, "beta": 111.8}, "sites": [["Ti", "4g", 0, 0.2442, 0], ["Ti", "8j", 0.1746, 0.2486, 0.705], ["Ni", "2c", 0, 0, 0.5], ["Ni", "4i", 0.1574, 0, 0.224], ["Ni", "4i", 0.3429, 0, 0.79], ["Ir", "2d", 0, 0.5, 0.5]], "relaxed_in": "r²SCAN", "before_relaxation": {"source": "a calculated one from the Alexandria database", "space_group": "C2/m", "cell": {"a": 13.629, "b": 5.661, "c": 4.529, "beta": 108.02}, "sites": [["Ti", "4g", 0, 0.2468, 0], ["Ti", "8j", 0.1717, 0.2488, 0.7098], ["Ni", "2c", 0, 0, 0.5], ["Ni", "4i", 0.1629, 0, 0.2365], ["Ni", "4i", 0.335, 0, 0.7634], ["Ir", "2d", 0, 0.5, 0.5]]}}, "notes_on_the_results": {"notes": ["The magnetic order is undecided, since the lowest states are too close to rank with confidence.", "In its magnetic order, a distortion shifts atoms by up to 0.06 Å, which is averaged out in the structure that is given."]}, "run_times": {"relaxation_and_ground_state": ["The learned potential PET-OMat, first guess at the structure, which DFT may not use (12 atoms): 10 s on 4 vCPUs (AMD EPYC).", "r²SCAN single point, 2 runs (12 atoms): 14 s (192 k-points, light settings) and 25 s (60 k-points, spin-polarised) on 4 vCPUs (AMD EPYC).", "r²SCAN single point, 27 runs: from 10 s (12 atoms, 216 k-points, spin-polarised, light settings) to 2.4 min (24 atoms, 288 k-points, spin-polarised) on 16 vCPUs, summing to 16 min.", "r²SCAN relaxation, 7 runs: from 18 s (12 atoms, 224 k-points, 8 steps) to 2.3 min (24 atoms, 5×5×5 k-mesh, spin-polarised, 7 steps) on 16 vCPUs (AMD EPYC), summing to 8.1 min.", "r²SCAN single point, 2 runs (24 atoms, spin-polarised, light settings): 68 s (96 k-points) and 68 s (108 k-points) on 16 vCPUs.", "r²SCAN relaxation, 4 runs (24 atoms, 135 k-points, spin-polarised, 12 steps): 12 to 28 min each on 16 vCPUs, summing to 71 min.", "r²SCAN single point with band energies, 2 runs (24 atoms, 288 k-points, spin-polarised): 3.7 min (bands at 210 k-points) and 4.9 min (bands at 211 k-points) on 16 vCPUs (AMD EPYC).", "r²SCAN single point with density of states (24 atoms, 4×4×4 k-mesh, 8×8×8 k-mesh for the density of states, spin-polarised): 2.4 min on 16 vCPUs (AMD EPYC).", "r²SCAN+SOC single point with density of states (24 atoms, 4×4×4 k-mesh, 8×8×8 k-mesh for the density of states): 6.6 min on 16 vCPUs (Intel Xeon).", "Together these used 31 vCPU-hours."]}}